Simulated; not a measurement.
{"formula": "RaLa2H8", "space_group": "Immm", "property": "relaxed structure and formation energy", "method": {"name": "r²SCAN", "program": "dft", "known_error": "On compounds other than oxides and halides in our tests, it missed measured formation enthalpies by 0.06 eV per atom and volumes by 1.6% on average."}, "notes": ["A learned potential took the relaxation's first steps, and DFT finished it. No distortion of lower symmetry was looked for, except any that an order of spins or orbitals brings, so the crystal may be unstable against one.", "The values with spin–orbit coupling rest on a further run, with no atom moved. All the others leave it out.", "The hull is built from a list of measured and predicted phases of these elements, in the same method. Most of those were relaxed by a learned potential and then loosely by DFT, which in a few left the potential's cell as it was.", "The formation energy leaves out zero-point energy, which matters with so much hydrogen.", "A label such as H1 counts that element's sites, in the structure's order.", "The formation energy is relative to bcc Ra, double hcp La and H₂ molecules.", "Our list of phases has no other structure of this formula, so none was compared.", "Nearly all the compounds of Ra from which the hull is built are copies of like elements' compounds, so a missing competing phase is likelier than usual.", "Radium has no stable isotope, so this crystal is radioactive.", "The gap in r²SCAN is typically 20 to 30% too narrow, by our tests."], "values": {"formation_energy_eV_per_atom": -0.619, "energy_above_hull_meV_per_atom": 24, "cohesive_energy_eV_per_atom": 3.17, "band_gap_eV": 2.01, "gap_is_direct": false, "least_direct_gap_eV": 2.58, "density_g_per_cm3": 5.71, "volume_Å3_per_atom": 13.52, "magnetic_order": "none", "formation_energy_with_spin_orbit_eV_per_atom": -0.621, "band_gap_with_spin_orbit_eV": 2.01, "least_direct_gap_with_spin_orbit_eV": 2.57, "dimensions_of_bonding": 3, "is_polar": false, "nearest_neighbours_Å": {"H–H": 2.28, "La–H": 2.41, "Ra–H": 2.68}, "neighbours": {"Ra": "12 H (4 at 2.68, 4 at 2.76 and 4 at 2.96 Å) [RaH₁₂ cuboctahedron]", "La": "12 H (10 at 2.41 to 2.64 and 2 at 3.03 Å) [distorted LaH₁₂ anticuboctahedron]", "H1": "1 H at 2.28 Å, 2 La at 2.50 Å and 2 Ra at 2.76 Å", "H2": "2 H at 2.30 Å (70° apart), 4 La (2 at 2.64 and 2 at 3.03 Å) and 2 Ra at 2.96 Å", "H3": "1 H at 2.30 Å, 3 La (2 at 2.41 and 1 at 2.51 Å) and 1 Ra at 2.68 Å"}, "shortest_distances_of_other_pairs_Å": {"Ra–La": 3.88, "La–La": 3.99}, "lowest_mixture_of_other_formulas": [{"formula": "LaH3", "space_group": "P6_3cm", "share_of_atoms": 0.727, "formation_energy_eV_per_atom": -0.683, "structure_is_by_analogy": true}, {"formula": "RaH2", "space_group": "Pnma", "share_of_atoms": 0.273, "formation_energy_eV_per_atom": -0.536, "structure_is_by_analogy": true}], "energy_above_that_mixture_meV_per_atom": 24}, "structure": {"cell": {"a": 4.015, "b": 6.062, "c": 12.223}, "sites": [["Ra", "2a", 0, 0, 0], ["La", "4i", 0, 0, 0.3177], ["H", "4h", 0, 0.1879, 0.5], ["H", "4j", 0.5, 0, 0.1779], ["H", "8l", 0, 0.2831, 0.1682]], "relaxed_in": "r²SCAN", "before_relaxation": {"source": "a guess, made by putting other elements into another crystal's structure, with its cell estimated from like compounds, by learned potentials and a fit to DFT's volumes", "space_group": "Immm", "cell": {"a": 3.915, "b": 6.29, "c": 12.05}, "sites": [["Ra", "2a", 0, 0, 0], ["La", "4i", 0, 0, 0.3182], ["H", "4h", 0, 0.1876, 0.5], ["H", "4j", 0.5, 0, 0.1794], ["H", "8l", 0, 0.2788, 0.1708]]}}, "notes_on_the_results": {"notes": ["Through its 12 H, Ra shares faces with 2 Ra and 10 La, and corners with 4 La. Through its 12 H, La shares faces with 5 Ra and 6 La, an edge with 1 La, and corners with 2 Ra and 2 La.", "The relaxed crystal is itself among the listed phases, one built by analogy with a form of BaLa₂H₈.", "No moments survive from a start with parallel spins.", "The band gap is indirect, from a point near k = (0, 0.11, 1) to the zone-boundary point k = (0.5, 0, 0.5). The least direct gap lies at a point near k = (0, 0.27, 0.77). Here k is in the reciprocal axes of the conventional cell."]}, "run_times": {"relaxation_and_ground_state": ["The learned potential PET-MAD, first guess at the structure, which DFT may not use (11 atoms): 13 s on 4 vCPUs (AMD EPYC).", "r²SCAN single point, 3 runs (11 atoms): from 8 s (48 k-points) to 23 s (72 k-points, spin-polarised) on 4 vCPUs (Intel Xeon), summing to 45 s.", "r²SCAN relaxation (11 atoms, 72 k-points, 8 steps): 44 s on 4 vCPUs (Intel Xeon).", "r²SCAN single point with band energies, 3 runs (11 atoms, 64 k-points): from 11 s (bands at 30 k-points) to 14 s (bands at 36 k-points) on 4 vCPUs (Intel Xeon), summing to 38 s.", "r²SCAN+SOC single point with band energies (11 atoms, 48 k-points, bands at 12 k-points): 15 s on 16 vCPUs (Intel Xeon).", "Together these used 13 vCPU-minutes."]}}